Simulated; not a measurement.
{"material": "monolayer Bi₂Te₃ on TiN(110)", "family": "contacts to monolayer semiconductors", "design": {"channel": "Bi2Te3", "contact": "TiN", "face": "(110)"}, "system": "monolayer Bi₂Te₃ on TiN(110)", "channel": "Bi₂Te₃", "contact": "TiN", "contact_structure": "rock salt", "contact_face": "(110)", "method": "One unstrained sheet on a slab of the contact, relaxed in r²SCAN+rVV10 by our DFT code, with 0.1 eV of Gaussian smearing, from a structure that the learned potential PET-MAD had chosen and relaxed. The Fermi level and the electrostatic potential are from r²SCAN+rVV10 single points in our DFT code. The work of separation is from r²SCAN+rVV10 single points on the whole and its two parts, in our DFT code. The free sheet's HSE06 band edges, from our DFT code, with spin–orbit shifts from HSE06 runs with and without the coupling in our DFT code, are placed by the electrostatic potential at the sheet's innermost atoms. The values are the cells' weighted mean. The check against measurements used spin–orbit shifts from r²SCAN+rVV10 in VASP, and wasn't repeated with the shifts that are used here.", "check_against_measurements": {"summary": "Against published spectra of 18 monolayers on clean conductors (such as those of Bruix et al.), hole barriers were 0.20 eV off (root mean square, and 0.64 at worst), and the change from one channel to another 0.13 eV off, while three monolayer transistors' electron barriers (Xing et al. and Liu et al.) were 0.16 to 0.63 eV under the calculated ones. The change from one contact to another is much less sure: in those spectra it was 0.23 eV off, no better than predicting no change (0.20), and in devices, mostly of thicker flakes that were calculated as one sheet, it was 0.34 eV off against 0.42, a gain that rests on one laboratory's series, with only 5 of 14 large calculated changes measured at half their size or more. One more measured contact gave no result, as its relaxation didn't settle. A later comparison, with one spectrum each of MoSSe, WSSe, PtTe₂, phosphorene, arsenene and PbI₂ (such as that of Sakano et al.), was worse: their hole barriers were 0.38 eV off (0.73 for phosphorene), and a change of channel 0.41 eV, against 0.73 for predicting none. Beyond those, only the dichalcogenides of Mo and W, PtSe₂, InSe and GaSe were compared. The other properties, the metallic compounds and most of the other contacts weren't.", "properties": {"electron barrier": {"bar": "missed, with an error of 0.23 eV in a change of contact in spectra, against 0.20 for predicting no change, though it met the bar in devices and, over all the spectra, for a change of channel", "least_change_taken_as_resolved": "0.45 eV"}, "hole barrier": {"bar": "missed, with an error of 0.23 eV in a change of contact in spectra, against 0.20 for predicting no change, though it met the bar in devices and, over all the spectra, for a change of channel", "least_change_taken_as_resolved": "0.45 eV"}}, "failed": {"a barrier's change between two contacts, against spectra": "an error in a change of 0.23 eV, against a bar of 0.40 and 0.20 for predicting no change, though it beat that against devices"}}, "limits": "This is an ideal, clean and static contact to an undoped sheet, unlike a metal that is evaporated straight onto one. The free sheet's edges are moved rigidly, which leaves out the contact's screening of the gap and the mixing of their states. Barriers read from transistors can be far lower. Only pure Fe, Co and Ni have spin, and no charge density wave is looked for, though a contact's free top layer can relax into one. The sheet can shift one thin slab's work function by up to about 0.3 eV.", "caution": "Some of these results are doubtful; see the notes after them.", "definitions": "The electron barrier is the sheet's conduction edge less the Fermi level, and the hole barrier the Fermi level less its valence edge. The spacing is between the two facing planes of atoms. The work of separation parts the two without letting either relax.", "free_sheet": {"structure": "quintuple layer", "lattice_A": [4.372, 4.372], "ionisation_energy_eV": 5.577, "electron_affinity_eV": 5.139}, "values": {"electron_barrier_eV": -1.038, "hole_barrier_eV": 1.476, "work_function_of_slab_underside_eV": 3.103, "vacuum_level_change_on_adding_sheet_eV": 1.136, "rigid_work_of_separation_J_per_m2": 1.359, "spacing_between_outer_planes_A": 2.518}, "cells": [{"contact_thickness": "6 planes", "contact_strains": [0.0349, 0.014], "area_A2": 66.22, "weight": 0.5, "values": {"electron_barrier_eV": -1.036, "hole_barrier_eV": 1.474, "work_function_of_slab_underside_eV": 3.077, "vacuum_level_change_on_adding_sheet_eV": 1.16, "rigid_work_of_separation_J_per_m2": 1.341, "spacing_between_outer_planes_A": 2.519}, "largest_force_eV_per_A": 0.017, "structure_from_learned_potential": {"cell_A": [[4.372, 0.0, 0.0], [-0.0, 15.145, 0.0], [0.0, 0.0, 31.481]], "symbols": ["Bi", "Bi", "Te", "Te", "Te", "Bi", "Bi", "Te", "Te", "Te", "Bi", "Bi", "Te", "Te", "Te", "Bi", "Bi", "Te", "Te", "Te", "Ti", "Ti", "Ti", "Ti", "Ti", "N", "N", "N", "N", "N", "Ti", "Ti", "Ti", "Ti", "Ti", "N", "N", "N", "N", "N", "Ti", "Ti", "Ti", "Ti", "Ti", "N", "N", "N", "N", "N", "Ti", "Ti", "Ti", "Ti", "Ti", "N", "N", "N", "N", "N", "Ti", "Ti", "Ti", "Ti", "Ti", "N", "N", "N", "N", "N", "Ti", "Ti", "Ti", "Ti", "Ti", "N", "N", "N", "N", "N"], "positions_A": [[3.253, 0.313, 22.67], [3.187, 2.97, 18.558], [5.351, 1.599, 20.566], [3.55, 0.411, 16.844], [3.4, 2.799, 24.419], [5.553, 4.091, 22.718], [5.598, 6.709, 18.61], [7.859, 5.388, 20.598], [5.098, 4.262, 16.682], [5.41, 6.587, 24.481], [3.27, 7.87, 22.783], [3.236, 10.403, 18.624], [5.325, 9.122, 20.605], [3.658, 7.876, 16.703], [3.37, 10.401, 24.477], [5.532, 11.665, 22.756], [5.562, 14.233, 18.604], [7.805, 12.896, 20.579], [5.22, 11.653, 16.829], [5.42, 14.19, 24.411], [0.066, 0.009, 14.199], [-0.064, 3.046, 14.233], [-0.003, 6.052, 14.289], [0.065, 9.067, 14.236], [-0.061, 12.105, 14.202], [2.303, 12.124, 14.227], [2.067, -0.007, 14.222], [2.287, 3.015, 14.234], [2.188, 6.052, 14.252], [2.112, 9.092, 14.24], [2.186, 13.632, 12.925], [2.187, 1.525, 12.937], [2.19, 4.556, 12.96], [2.187, 7.561, 12.965], [2.191, 10.591, 12.942], [4.374, 10.6, 12.906], [4.372, 13.629, 12.901], [4.373, 1.515, 12.904], [4.373, 4.545, 12.915], [4.374, 7.568, 12.918], [4.372, 12.116, 11.392], [4.372, 0.0, 11.392], [4.372, 3.029, 11.392], [4.372, 6.058, 11.392], [4.372, 9.087, 11.392], [2.186, 9.087, 11.372], [2.186, 12.116, 11.372], [2.186, 0.0, 11.372], [2.186, 3.029, 11.372], [2.186, 6.058, 11.372], [2.186, 10.602, 9.888], [2.186, 13.631, 9.888], [2.186, 1.514, 9.888], [2.186, 4.544, 9.888], [2.186, 7.573, 9.888], [0.0, 7.573, 9.917], [0.0, 10.602, 9.917], [0.0, 13.631, 9.917], [0.0, 1.514, 9.917], [0.0, 4.544, 9.917], [4.372, 9.087, 8.336], [4.372, 12.116, 8.336], [4.372, 0.0, 8.336], [4.372, 3.029, 8.336], [4.372, 6.058, 8.336], [2.186, 6.058, 8.397], [2.186, 9.087, 8.397], [2.186, 12.116, 8.397], [2.186, 0.0, 8.397], [2.186, 3.029, 8.397], [2.186, 7.573, 7.142], [2.186, 10.602, 7.142], [2.186, 13.631, 7.142], [2.186, 1.514, 7.142], [2.186, 4.544, 7.142], [4.372, 4.544, 7.0], [4.372, 7.573, 7.0], [4.372, 10.602, 7.0], [4.372, 13.631, 7.0], [4.372, 1.514, 7.0]]}, "structure_after_dft": {"cell_A": [[4.372, 0.0, 0.0], [-0.0, 15.145, 0.0], [0.0, 0.0, 31.481]], "symbols": ["Bi", "Bi", "Te", "Te", "Te", "Bi", "Bi", "Te", "Te", "Te", "Bi", "Bi", "Te", "Te", "Te", "Bi", "Bi", "Te", "Te", "Te", "Ti", "Ti", "Ti", "Ti", "Ti", "N", "N", "N", "N", "N", "Ti", "Ti", "Ti", "Ti", "Ti", "N", "N", "N", "N", "N", "Ti", "Ti", "Ti", "Ti", "Ti", "N", "N", "N", "N", "N", "Ti", "Ti", "Ti", "Ti", "Ti", "N", "N", "N", "N", "N", "Ti", "Ti", "Ti", "Ti", "Ti", "N", "N", "N", "N", "N", "Ti", "Ti", "Ti", "Ti", "Ti", "N", "N", "N", "N", "N"], "positions_A": [[3.251, 0.322, 22.557], [3.216, 2.975, 18.502], [5.465, 1.586, 20.576], [3.564, 0.429, 16.856], [3.335, 2.786, 24.334], [5.512, 4.049, 22.644], [5.482, 6.674, 18.618], [7.773, 5.365, 20.575], [5.121, 4.274, 16.658], [5.444, 6.589, 24.41], [3.312, 7.865, 22.759], [3.297, 10.372, 18.598], [5.356, 9.092, 20.549], [3.552, 7.834, 16.71], [3.387, 10.378, 24.408], [5.552, 11.697, 22.71], [5.582, 14.222, 18.579], [7.803, 12.867, 20.564], [5.288, 11.654, 16.836], [5.516, 14.166, 24.329], [0.062, 0.01, 14.231], [-0.06, 3.048, 14.26], [-0.002, 6.056, 14.292], [0.059, 9.074, 14.258], [-0.064, 12.107, 14.232], [2.291, 12.121, 14.228], [2.083, -0.001, 14.221], [2.261, 3.025, 14.235], [2.177, 6.057, 14.249], [2.118, 9.09, 14.251], [2.186, 13.631, 12.969], [2.184, 1.529, 12.971], [2.189, 4.557, 12.969], [2.183, 7.562, 12.972], [2.189, 10.587, 12.969], [4.378, 10.601, 12.91], [4.372, 13.629, 12.906], [4.37, 1.515, 12.91], [4.37, 4.544, 12.916], [4.371, 7.577, 12.918], [4.372, 12.116, 11.42], [4.372, 0.0, 11.42], [4.372, 3.029, 11.42], [4.372, 6.058, 11.42], [4.372, 9.087, 11.42], [2.186, 9.087, 11.386], [2.186, 12.116, 11.386], [2.186, 0.0, 11.386], [2.186, 3.029, 11.386], [2.186, 6.058, 11.386], [2.186, 10.602, 9.909], [2.186, 13.631, 9.909], [2.186, 1.514, 9.909], [2.186, 4.544, 9.909], [2.186, 7.573, 9.909], [0.0, 7.573, 9.929], [0.0, 10.602, 9.929], [0.0, 13.631, 9.929], [0.0, 1.514, 9.929], [0.0, 4.544, 9.929], [4.372, 9.087, 8.334], [4.372, 12.116, 8.334], [4.372, 0.0, 8.334], [4.372, 3.029, 8.334], [4.372, 6.058, 8.334], [2.186, 6.058, 8.423], [2.186, 9.087, 8.423], [2.186, 12.116, 8.423], [2.186, 0.0, 8.423], [2.186, 3.029, 8.423], [2.186, 7.573, 7.137], [2.186, 10.602, 7.137], [2.186, 13.631, 7.137], [2.186, 1.514, 7.137], [2.186, 4.544, 7.137], [4.372, 4.544, 7.018], [4.372, 7.573, 7.018], [4.372, 10.602, 7.018], [4.372, 13.631, 7.018], [4.372, 1.514, 7.018]]}}, {"contact_thickness": "7 planes", "contact_strains": [0.0349, 0.014], "area_A2": 66.22, "weight": 0.5, "values": {"electron_barrier_eV": -1.04, "hole_barrier_eV": 1.477, "work_function_of_slab_underside_eV": 3.128, "vacuum_level_change_on_adding_sheet_eV": 1.113, "rigid_work_of_separation_J_per_m2": 1.377, "spacing_between_outer_planes_A": 2.517}, "largest_force_eV_per_A": 0.02, "structure_from_learned_potential": {"cell_A": [[4.372, 0.0, 0.0], [-0.0, 15.145, 0.0], [0.0, 0.0, 32.964]], "symbols": ["Bi", "Bi", "Te", "Te", "Te", "Bi", "Bi", "Te", "Te", "Te", "Bi", "Bi", "Te", "Te", "Te", "Bi", "Bi", "Te", "Te", "Te", "Ti", "Ti", "Ti", "Ti", "Ti", "N", "N", "N", "N", "N", "Ti", "Ti", "Ti", "Ti", "Ti", "N", "N", "N", "N", "N", "Ti", "Ti", "Ti", "Ti", "Ti", "N", "N", "N", "N", "N", "Ti", "Ti", "Ti", "Ti", "Ti", "N", "N", "N", "N", "N", "Ti", "Ti", "Ti", "Ti", "Ti", "N", "N", "N", "N", "N", "Ti", "Ti", "Ti", "Ti", "Ti", "N", "N", "N", "N", "N", "Ti", "Ti", "Ti", "Ti", "Ti", "N", "N", "N", "N", "N"], "positions_A": [[3.254, 0.31, 24.152], [3.184, 2.967, 20.04], [5.351, 1.596, 22.05], [3.554, 0.408, 18.328], [3.401, 2.794, 25.901], [5.555, 4.087, 24.2], [5.604, 6.708, 20.094], [7.862, 5.384, 22.082], [5.092, 4.262, 18.163], [5.408, 6.583, 25.964], [3.269, 7.865, 24.266], [3.233, 10.401, 20.107], [5.322, 9.118, 22.089], [3.665, 7.875, 18.186], [3.371, 10.396, 25.961], [5.533, 11.661, 24.241], [5.565, 14.23, 20.088], [7.807, 12.892, 22.064], [5.215, 11.652, 18.312], [5.421, 14.186, 25.894], [0.06, 0.009, 15.68], [-0.058, 3.047, 15.714], [-0.005, 6.052, 15.773], [0.058, 9.066, 15.717], [-0.054, 12.105, 15.682], [2.298, 12.123, 15.707], [2.072, -0.006, 15.702], [2.282, 3.016, 15.713], [2.188, 6.053, 15.733], [2.118, 9.092, 15.72], [2.186, 13.632, 14.412], [2.186, 1.525, 14.424], [2.191, 4.555, 14.445], [2.186, 7.562, 14.45], [2.191, 10.592, 14.429], [4.375, 10.6, 14.391], [4.372, 13.629, 14.386], [4.372, 1.515, 14.388], [4.374, 4.545, 14.4], [4.373, 7.568, 14.403], [4.372, 12.116, 12.87], [4.372, 0.0, 12.87], [4.372, 3.029, 12.87], [4.372, 6.058, 12.87], [4.372, 9.087, 12.87], [2.186, 9.087, 12.846], [2.186, 12.116, 12.846], [2.186, 0.0, 12.846], [2.186, 3.029, 12.846], [2.186, 6.058, 12.846], [2.186, 10.602, 11.384], [2.186, 13.631, 11.384], [2.186, 1.514, 11.384], [2.186, 4.544, 11.384], [2.186, 7.573, 11.384], [0.0, 7.573, 11.387], [0.0, 10.602, 11.387], [0.0, 13.631, 11.387], [0.0, 1.514, 11.387], [0.0, 4.544, 11.387], [4.372, 9.087, 9.893], [4.372, 12.116, 9.893], [4.372, 0.0, 9.893], [4.372, 3.029, 9.893], [4.372, 6.058, 9.893], [2.186, 6.058, 9.92], [2.186, 9.087, 9.92], [2.186, 12.116, 9.92], [2.186, 0.0, 9.92], [2.186, 3.029, 9.92], [2.186, 7.573, 8.332], [2.186, 10.602, 8.332], [2.186, 13.631, 8.332], [2.186, 1.514, 8.332], [2.186, 4.544, 8.332], [4.372, 4.544, 8.397], [4.372, 7.573, 8.397], [4.372, 10.602, 8.397], [4.372, 13.631, 8.397], [4.372, 1.514, 8.397], [0.0, 6.058, 7.144], [0.0, 9.087, 7.144], [0.0, 12.116, 7.144], [0.0, 0.0, 7.144], [0.0, 3.029, 7.144], [2.186, 3.029, 7.0], [2.186, 6.058, 7.0], [2.186, 9.087, 7.0], [2.186, 12.116, 7.0], [2.186, 0.0, 7.0]]}, "structure_after_dft": {"cell_A": [[4.372, 0.0, 0.0], [-0.0, 15.145, 0.0], [0.0, 0.0, 32.964]], "symbols": ["Bi", "Bi", "Te", "Te", "Te", "Bi", "Bi", "Te", "Te", "Te", "Bi", "Bi", "Te", "Te", "Te", "Bi", "Bi", "Te", "Te", "Te", "Ti", "Ti", "Ti", "Ti", "Ti", "N", "N", "N", "N", "N", "Ti", "Ti", "Ti", "Ti", "Ti", "N", "N", "N", "N", "N", "Ti", "Ti", "Ti", "Ti", "Ti", "N", "N", "N", "N", "N", "Ti", "Ti", "Ti", "Ti", "Ti", "N", "N", "N", "N", "N", "Ti", "Ti", "Ti", "Ti", "Ti", "N", "N", "N", "N", "N", "Ti", "Ti", "Ti", "Ti", "Ti", "N", "N", "N", "N", "N", "Ti", "Ti", "Ti", "Ti", "Ti", "N", "N", "N", "N", "N"], "positions_A": [[3.246, 0.325, 24.032], [3.208, 2.976, 19.978], [5.467, 1.579, 22.05], [3.568, 0.434, 18.327], [3.329, 2.779, 25.808], [5.519, 4.047, 24.113], [5.491, 6.678, 20.092], [7.766, 5.36, 22.051], [5.105, 4.282, 18.129], [5.448, 6.579, 25.883], [3.313, 7.859, 24.233], [3.301, 10.378, 20.078], [5.361, 9.087, 22.022], [3.561, 7.84, 18.185], [3.39, 10.371, 25.881], [5.558, 11.696, 24.186], [5.589, 14.224, 20.051], [7.806, 12.862, 22.034], [5.289, 11.655, 18.308], [5.518, 14.16, 25.803], [0.073, 0.012, 15.71], [-0.071, 3.048, 15.74], [-0.024, 6.055, 15.775], [0.078, 9.074, 15.739], [-0.076, 12.108, 15.711], [2.297, 12.121, 15.697], [2.079, -0.002, 15.691], [2.266, 3.025, 15.704], [2.192, 6.057, 15.718], [2.108, 9.091, 15.72], [2.186, 13.632, 14.438], [2.186, 1.528, 14.441], [2.185, 4.557, 14.439], [2.186, 7.561, 14.441], [2.188, 10.589, 14.437], [4.378, 10.6, 14.395], [4.372, 13.629, 14.389], [4.37, 1.516, 14.392], [4.37, 4.544, 14.4], [4.37, 7.577, 14.403], [4.372, 12.116, 12.9], [4.372, 0.0, 12.9], [4.372, 3.029, 12.9], [4.372, 6.058, 12.9], [4.372, 9.087, 12.9], [2.186, 9.087, 12.854], [2.186, 12.116, 12.854], [2.186, 0.0, 12.854], [2.186, 3.029, 12.854], [2.186, 6.058, 12.854], [2.186, 10.602, 11.4], [2.186, 13.631, 11.4], [2.186, 1.514, 11.4], [2.186, 4.544, 11.4], [2.186, 7.573, 11.4], [0.0, 7.573, 11.401], [0.0, 10.602, 11.401], [0.0, 13.631, 11.401], [0.0, 1.514, 11.401], [0.0, 4.544, 11.401], [4.372, 9.087, 9.916], [4.372, 12.116, 9.916], [4.372, 0.0, 9.916], [4.372, 3.029, 9.916], [4.372, 6.058, 9.916], [2.186, 6.058, 9.941], [2.186, 9.087, 9.941], [2.186, 12.116, 9.941], [2.186, 0.0, 9.941], [2.186, 3.029, 9.941], [2.186, 7.573, 8.336], [2.186, 10.602, 8.336], [2.186, 13.631, 8.336], [2.186, 1.514, 8.336], [2.186, 4.544, 8.336], [4.372, 4.544, 8.425], [4.372, 7.573, 8.425], [4.372, 10.602, 8.425], [4.372, 13.631, 8.425], [4.372, 1.514, 8.425], [0.0, 6.058, 7.148], [0.0, 9.087, 7.148], [0.0, 12.116, 7.148], [0.0, 0.0, 7.148], [0.0, 3.029, 7.148], [2.186, 3.029, 7.029], [2.186, 6.058, 7.029], [2.186, 9.087, 7.029], [2.186, 12.116, 7.029], [2.186, 0.0, 7.029]]}}], "notes_on_the_results": {"notes": ["in the slab's own method the sheet's conduction edge lies at −0.25 eV from the Fermi level, so with 0.1 eV of smearing electrons enter that band and hold the Fermi level there; the electron barrier uses HSE06's edge with its spin–orbit shift, which lies at −0.79 eV from that one", "a negative electron barrier means that there is none, and its size is overstated, by up to 0.79 eV, since in the slab's own method, which has no spin–orbit coupling, that band begins to fill so much later", "the sheet is chemically bound, by over 1 J/m², so mixed states may lie in its gap, and the barriers only say where the free sheet's edges would lie"]}, "run_times": ["starting structure from the learned potential PET-MAD, 2 runs (80 to 90 atoms): 60 to 84 s each on 16 vCPUs (AMD EPYC).", "r²SCAN+rVV10 relaxation in our DFT code, 2 runs (80 to 90 atoms): 562 to 974 s each on 16 vCPUs (AMD EPYC, Intel Xeon).", "r²SCAN+rVV10 single point in our DFT code, 2 runs (80 to 90 atoms): 124 to 208 s each on 60 vCPUs (AMD EPYC, Intel Xeon).", "r²SCAN+rVV10 single points on the whole and its two parts in our DFT code, 2 runs (80 to 90 atoms): 278 to 319 s each on 16 vCPUs (AMD EPYC).", "HSE06 run on the free sheet of Bi₂Te₃ for its spin–orbit shifts, without the coupling, started from r²SCAN, in our DFT code (5 atoms): 61 s on 16 vCPUs (Intel Xeon).", "HSE06 run on the free sheet of Bi₂Te₃ for its spin–orbit shifts, with the coupling, started from r²SCAN, in our DFT code (5 atoms): 1,877 s on 16 vCPUs (Intel Xeon)."]}